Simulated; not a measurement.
{"formula": "MgAu12Al6", "space_group": "R-3", "property": "Mössbauer parameters", "of": {"nucleus": "197Au"}, "method": {"name": "r²SCAN", "program": "dft", "known_error": "Those of linear gold(I) were 11 to 38% too small, and those of square-planar gold(III) up to 1.9 mm/s off, most of all where the measured one is near zero."}, "notes": ["Spin–orbit coupling is left out, which can move the gradients at and beside Au. In our tests it moved some heavy elements' by next to nothing, and Bi's in Bi₂Se₃ by over half.", "The line was fitted to shifts from −1.47 to +2.45 mm/s, so one outside that range may be further off."], "values": {"sites": {"Au1": {"isomer_shift_mm_per_s": null, "quadrupole_splitting_mm_per_s": 1.45, "Vzz_1e21_V_per_m2": 12.7, "asymmetry": 0.7, "Vzz_axis": "at 82° to its shortest bond (to Al)"}, "Au2": {"isomer_shift_mm_per_s": null, "quadrupole_splitting_mm_per_s": 2.36, "Vzz_1e21_V_per_m2": 21.2, "asymmetry": 0.56, "Vzz_axis": "at 74° to its shortest bond (to Al)"}}}, "structure": {"cell": {"a": 11.925, "c": 8.085}, "sites": [["Mg", "3a", 0, 0, 0], ["Au", "18f", 0.0168, 0.1467, 0.3504], ["Au", "18f", 0.062, 0.5015, 0.6848], ["Al", "18f", 0.0194, 0.7477, 0.2724]], "relaxed_in": "r²SCAN", "starting_structure": "a calculated one from the Alexandria database"}, "ground_state": {"method": "r²SCAN", "program": "dft", "energy_above_hull_meV_per_atom": 69, "magnetic_order": "none"}, "notes_on_the_results": {"notes": ["The parameters are for atoms at rest. Velocities are for the γ ray of 77.3 keV. The splitting has the sign of eQVzz, for the ground level's tabulated quadrupole moment Q of +547 mb (Stone, IAEA, INDC(NDS)-0833, 2021). A site's number counts its element's sites in the structure's order.", "At Au1 the isomer shift comes out as +2.36 mm/s.", "At Au2 the isomer shift comes out as +3.07 mm/s.", "By Löwdin's projections in the DFT code, Au1's d orbitals hold 9.69 electrons, and dxy + dx²−y² − (dxz + dyz)/2 − dz² is −0.06, with z along the axis of Vzz; Au2's d orbitals hold 9.66 electrons, and dxy + dx²−y² − (dxz + dyz)/2 − dz² is −0.03, with z along the axis of Vzz. These counts move charge from anions to cations, so they compare only between sites with like neighbours, and to about 0.03 electron. A positive imbalance makes Vzz more positive, but uneven p orbitals, which aren't counted, often outweigh it.", "The isomer shift is against a source in Pt, from the density at the nucleus by a straight line that is fitted to the measured shifts of 12 sites. It misses those by nearly a fifth of their range, so the shift isn't given as a value."]}, "run_times": {"this_property": ["r²SCAN single point with electric field gradients (19 atoms, 9×9×9 k-mesh): 48 s on 16 vCPUs (Intel Xeon).", "r²SCAN single point with electric field gradients on a coarser k-mesh as a check (19 atoms, 7×7×7 k-mesh): 2.8 min on 4 vCPUs (Intel Xeon).", "r²SCAN single point (19 atoms, 7×7×7 k-mesh): 37 s on 16 vCPUs (Intel Xeon).", "Together these used 34 vCPU-minutes."]}}